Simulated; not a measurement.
{"material": "amorphous Ge₁₂Te₄₉Se₃₉", "family": "infrared chalcogenide glasses", "design": {"base": "Te", "second": "Ge", "second_percent": 12, "third": "Se", "third_percent": 39, "fourth": null, "fourth_percent": 0}, "nominal_atomic_percent": {"Ge": 12.0, "Se": 39.0, "Te": 49.0}, "method": "One cell of this glass, which learned potentials quenched from the melt and DFT then relaxed. One cell's values scatter about the glass's. The melts were cooled under a load, which was chosen to bring six trial glasses near their measured densities. So fast a quench leaves more disorder than a real glass has, and the composition may really crystallise or unmix. VASP then calculated the cells in r²SCAN+rVV10 at one k-point, without spin. A cell counts as relaxed if no force is over 0.15 eV/Å. A learned potential proposes how the ions follow a strain or a field, and directions in which it slides are pinned. That can leave one cell's modulus a fifth too high. The moduli are Voigt's averages, an upper bound. Neighbours are counted within 0.4 Å of the sum of their covalent radii but not across four-membered rings, and their means are over the atoms. The mean bond length averages each kind of bond's median. The formation energy is from the elements' crystals and molecules, whose runs had their own cutoff and k-meshes, with no correction. The electrons' responses are plain r²SCAN's. The spectrum is of independent electrons on a finer mesh, with the empty bands raised by HSE06's shift. Tauc's line is fitted where α is 100,000 to 400,000 per cm. The index is at 1550 nm, from that spectrum alone. The index leaves out the defects' absorption, below the Tauc gap or under 0.25 eV in r²SCAN. A nearly gapless cell's index can be a fifth from the others'.", "check_against_measurements": {"summary": "Against measurements on chalcogenide films and glasses, this method's mean error, and its root-mean-square error in a change, were: density 3% low and 4% (32 cases, and 1 with no value); Young's modulus 14% low and 20% (32 cases); index 7% high and 11% (18 cases); dielectric constant κ 4% high and 24% (8 cases, and 2 with no value); Tauc gap 22% low and 29% (27 cases). Over amorphous materials of all sorts, they were 1% high and 2% for 50 bond lengths, and 1% high and 13% for 53 coordination numbers. Between like materials the Tauc gap did no better than predicting no change. There were too few cases to judge dielectric constant κ. No formation energy or thermal conductivity was compared.", "properties": {"density": {"bar": "met", "least_change_taken_as_resolved": "10%"}, "Young's modulus": {"bar": "missed, with an error in a change of 20%, against a bar of 13% and 44% for predicting no change", "least_change_taken_as_resolved": "22%"}, "refractive index": {"bar": "missed, with an error in a change of 11%, against a bar of 3.5% and 22% for predicting no change", "least_change_taken_as_resolved": "13%"}, "mean bond length": {"bar": "missed, with an error in a change of 2.7% among films, against a bar of 2% and 22% for predicting no change", "least_change_taken_as_resolved": "4%"}, "mean coordination number": {"bar": "missed, with an error in a change of 13% (15% among films), against a bar of 10% and 69% for predicting no change", "least_change_taken_as_resolved": "17%"}}, "failed": {"Tauc gap, between like materials": "an error in a change of 29%, against a bar of 9% and 24% for predicting no change"}}, "atoms_in_the_cell": {"Ge": 12, "Se": 39, "Te": 49}, "density_g_per_cm3": 4.962, "youngs_modulus_gpa": 13.304, "mean_coordination": 2.28, "mean_bond_length_angstrom": 2.561, "formation_energy_ev_per_atom": 0.002, "bulk_modulus_gpa": 12.368, "shear_modulus_gpa": 5.037, "failures": [], "structure_from_the_learned_potential": {"cubic_cell_side_angstrom": 14.965, "positions_angstrom": {"Ge": [[10.244, 14.731, 8.537], [4.296, 11.228, 0.378], [11.484, 8.55, 10.933], [13.734, 8.192, 13.91], [13.769, 0.193, 9.579], [3.873, 14.258, 6.379], [4.174, 7.666, 0.754], [13.341, 1.733, 14.468], [14.44, 2.923, 11.805], [14.475, 10.49, 11.15], [3.353, 12.915, 3.499], [4.596, 4.227, 1.789]], "Se": [[0.331, 12.66, 11.77], [9.14, 8.545, 10.571], [0.507, 2.644, 13.933], [4.469, 9.252, 13.987], [11.78, 2.829, 0.952], [12.635, 7.788, 9.014], [6.811, 5.837, 5.49], [13.429, 10.248, 0.069], [12.137, 10.768, 11.284], [2.029, 8.28, 1.673], [11.762, 7.283, 12.884], [4.161, 10.806, 2.778], [11.896, 8.378, 2.929], [3.784, 5.447, 3.634], [9.93, 5.111, 11.439], [11.859, 1.48, 8.939], [0.55, 1.684, 10.073], [1.712, 13.818, 2.02], [4.36, 5.507, 14.743], [5.912, 7.859, 2.389], [0.565, 8.77, 12.475], [2.244, 12.628, 5.596], [10.132, 13.344, 10.456], [3.164, 9.274, 10.401], [6.745, 3.238, 2.22], [9.177, 9.972, 8.682], [0.367, 10.459, 3.777], [13.334, 13.907, 11.612], [5.124, 13.025, 8.023], [14.529, 5.18, 11.033], [3.592, 2.11, 1.407], [12.855, 12.192, 7.659], [2.371, 12.331, 14.646], [5.032, 14.44, 4.275], [12.246, 2.157, 12.39], [3.058, 1.307, 7.284], [0.073, 9.945, 8.88], [8.127, 0.699, 8.233], [6.165, 5.492, 10.099]], "Te": [[10.977, 13.412, 6.365], [1.038, 6.0, 7.842], [14.805, 4.005, 6.367], [5.844, 1.686, 12.841], [0.954, 0.473, 4.029], [7.785, 12.844, 13.466], [8.348, 0.367, 4.975], [13.287, 12.032, 3.578], [1.924, 5.709, 11.938], [10.144, 2.478, 5.091], [2.328, 11.099, 8.775], [1.048, 6.005, 2.134], [8.594, 4.995, 2.274], [6.019, 3.473, 6.301], [7.843, 7.057, 13.673], [4.652, 3.625, 9.177], [10.055, 13.1, 2.131], [13.725, 14.288, 0.369], [5.771, 7.867, 7.809], [11.172, 13.46, 14.621], [8.328, 0.558, 13.614], [4.973, 9.854, 6.101], [13.811, 6.034, 0.346], [4.0, 12.985, 11.729], [14.78, 13.84, 7.595], [9.41, 4.909, 14.633], [2.067, 7.679, 5.936], [14.488, 8.725, 5.466], [9.006, 3.373, 7.791], [3.975, 14.793, 13.824], [11.376, 10.211, 4.672], [3.403, 3.255, 5.262], [6.549, 12.395, 0.925], [13.098, 3.417, 3.055], [11.117, 9.638, 0.886], [8.119, 12.123, 9.512], [11.558, 5.429, 8.78], [12.309, 5.236, 6.071], [5.499, 14.646, 10.05], [3.199, 3.316, 11.661], [5.663, 9.345, 10.184], [9.049, 6.127, 6.996], [8.487, 0.451, 2.177], [7.841, 8.655, 0.865], [8.629, 8.559, 4.671], [7.447, 10.884, 5.422], [12.687, 1.164, 4.667], [8.042, 3.767, 10.593], [1.148, 2.583, 2.229]]}}, "structure_relaxed_by_dft": {"cubic_cell_side_angstrom": 15.058, "positions_angstrom": {"Ge": [[10.63, 14.9, 8.554], [4.192, 11.177, 0.407], [11.553, 8.665, 10.919], [13.822, 8.308, 13.911], [14.06, 0.286, 9.575], [3.825, 14.201, 6.48], [4.184, 7.599, 0.94], [13.364, 1.827, 14.486], [14.564, 3.035, 11.844], [14.582, 10.588, 11.104], [3.232, 12.857, 3.609], [4.655, 4.167, 1.936]], "Se": [[0.361, 12.745, 11.757], [9.182, 8.796, 10.781], [0.457, 2.76, 14.028], [4.433, 9.147, 14.215], [11.745, 2.818, 0.901], [12.538, 7.949, 8.897], [6.339, 5.709, 5.607], [13.418, 10.331, 15.046], [12.245, 10.896, 11.159], [2.028, 8.157, 1.867], [11.895, 7.356, 12.842], [3.987, 10.753, 2.802], [11.886, 8.386, 2.81], [3.674, 5.304, 3.766], [9.893, 5.229, 11.518], [12.183, 1.611, 8.859], [0.699, 1.803, 10.177], [1.51, 13.746, 2.195], [4.373, 5.464, 14.995], [5.933, 7.844, 2.535], [0.551, 8.87, 12.451], [2.263, 12.46, 5.75], [10.462, 13.607, 10.536], [3.395, 9.702, 10.984], [6.85, 3.244, 2.265], [9.069, 10.225, 8.898], [0.39, 10.549, 3.675], [13.528, 14.092, 11.568], [5.316, 13.276, 8.126], [14.739, 5.27, 10.973], [3.66, 2.03, 1.458], [13.136, 12.35, 7.65], [2.365, 12.251, 14.504], [4.919, 14.393, 4.331], [12.357, 2.215, 12.356], [2.882, 1.117, 7.345], [0.277, 9.958, 8.903], [8.423, 0.783, 8.291], [6.167, 5.441, 10.054]], "Te": [[11.192, 13.515, 6.402], [1.106, 6.219, 7.774], [15.016, 4.166, 6.347], [5.76, 1.635, 13.077], [0.868, 0.407, 4.028], [7.582, 12.655, 13.493], [8.472, 0.349, 4.891], [13.339, 12.061, 3.49], [1.9, 5.788, 12.148], [10.22, 2.493, 5.123], [2.525, 11.115, 9.024], [0.944, 5.9, 2.094], [8.648, 5.055, 2.371], [5.917, 3.315, 6.417], [7.934, 7.18, 13.874], [4.526, 3.648, 9.325], [10.11, 13.075, 1.973], [13.793, 14.454, 0.204], [5.611, 8.132, 8.097], [11.268, 13.581, 14.606], [8.19, 0.249, 13.52], [5.166, 9.987, 6.129], [13.961, 6.079, 0.128], [4.017, 13.19, 11.762], [0.004, 14.021, 7.593], [9.593, 5.161, 14.899], [2.195, 7.845, 5.845], [14.671, 8.79, 5.372], [9.16, 3.218, 7.924], [3.823, 14.751, 14.012], [11.633, 10.226, 4.642], [3.283, 3.087, 5.381], [6.36, 12.507, 0.916], [13.157, 3.417, 2.933], [11.114, 9.619, 0.765], [8.293, 12.503, 9.81], [11.604, 5.51, 8.738], [12.452, 5.262, 6.103], [5.465, 14.955, 10.181], [3.29, 3.425, 11.883], [5.857, 9.733, 10.314], [8.677, 6.266, 6.758], [8.507, 0.327, 2.127], [7.727, 8.833, 0.947], [8.898, 8.276, 4.86], [7.795, 10.693, 5.629], [12.772, 1.21, 4.57], [8.077, 3.786, 10.742], [1.218, 2.492, 2.181]]}}, "run_times": ["melt and quench on a learned NEP in LAMMPS, and an anneal on PET-MAD-S 1.6, 6 runs (100 atoms): 1,088 to 1,169 s each on 4 vCPUs (AMD EPYC).", "r²SCAN+rVV10 relaxation in VASP, 6 runs (100 atoms): 899 to 3,260 s each on 16 vCPUs (AMD EPYC, Intel Xeon).", "r²SCAN response to a field in VASP, 4 runs (100 atoms): 3,242 to 14,301 s each on 16 vCPUs (AMD EPYC, Intel Xeon).", "r²SCAN+rVV10 force constants in VASP, 4 runs (100 atoms): 783 to 1,139 s each on 16 vCPUs (AMD EPYC).", "r²SCAN+rVV10 elastic constants in VASP, 6 runs (100 atoms): 973 to 3,194 s each on 16 vCPUs (AMD EPYC, Intel Xeon).", "HSE06 levels in VASP, 4 runs (100 atoms): 242 to 347 s each on 16 vCPUs (AMD EPYC).", "r²SCAN optical spectrum in VASP, 4 runs (100 atoms): 476 to 950 s each on 16 vCPUs (AMD EPYC, Intel Xeon)."]}